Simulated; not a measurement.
{"formula": "Ba2PdPH", "space_group": "P2_1/m", "property": "refractive index and optical absorption", "method": {"name": "r²SCAN+rVV10 by independent particles, moved to HSE06's gap, without excitons, local fields, phonons or spin–orbit coupling", "program": "dft", "known_error": "In our tests on 54 crystals with direct gaps over 1.2 eV, it missed the refractive index measured below the gap by 3% on average, while Abbe numbers were about a quarter too high, and absorption near the edge was often only half the measured."}, "notes": ["The onsets share the error of HSE06's gap. In our tests on nine compounds of Pd, Pt or Ir without moments, none an oxide, fluoride or chloride, HSE06 missed the measured gap by 0.3 eV on average, either way.", "Coordinates of k are in the reciprocal axes of the conventional cell."], "caution": "The crystal's structure or ground state is in some doubt; see the notes after the results.", "structure": {"cell": {"a": 6.776, "b": 4.454, "c": 8.716, "beta": 108.14}, "sites": [["Ba", "2e", 0.223, 0.25, 0.4169], ["Ba", "2e", 0.2485, 0.25, 0.9519], ["Pd", "2e", 0.5594, 0.25, 0.7611], ["P", "2e", 0.6444, 0.25, 0.291], ["H", "2e", 0.8305, 0.25, 0.8381]], "relaxed_in": "r²SCAN+rVV10", "starting_structure": "a calculated one from the Alexandria database"}, "values": {"refractive_index_at_long_wavelengths": 3.1, "electronic_permittivity": 9.6, "refractive_index_at_589_nm": 3.48, "refractive_index_at_589_nm_by_polarisation": {"along b": 3.54, "nearly perpendicular to the ab plane": 3.29, "at 5° from a": 3.63}, "birefringence_at_long_wavelengths": 0.214, "birefringence_at_589_nm": 0.34, "abbe_number": null, "onset_of_direct_absorption_at_1_per_μm_eV": 1.11, "onset_above_band_gap_eV": 0.37, "onset_of_direct_absorption_at_10_per_μm_eV": 1.79, "direct_absorption_at_589_nm_per_μm": 24, "efficiency_of_an_ideal_solar_cell_0.5_μm_thick_by_direct_absorption_percent": 18.2}, "ground_state": {"method": "r²SCAN+rVV10", "program": "dft", "energy_above_hull_meV_per_atom": 33, "magnetic_order": "none"}, "notes_on_the_results": {"notes": ["Every transition is moved up by 0.42 eV, which makes the least direct gap 1.10 eV, as in HSE06. The band gap in HSE06 is 0.74 eV, and without phonons nothing is absorbed between the two.", "The transition across r²SCAN+rVV10's least direct gap, at a point near k = (0.13, 0, −0.35), is weak: its Kane energy 2|p|²/m is 0.12 eV, as a mean over polarisations. The first transition at that point whose mean Kane energy is 1 eV or more lies 1.66 eV higher.", "Some polarisation reaches 1 per μm at 1.10 eV, and at 1.40 eV all of them do, a spread of 0.30 eV. The first polarisation lies along b and the last at 15° from a, 90° apart.", "Up to 8 eV, the mean ε₂, smoothed by 0.1 eV, has peaks of 9.4 at 2.8 eV, 8.2 at 3.9 eV and 8.1 at 4.8 eV.", "Light of 589 nm lies above the direct gap, so the index there is the real part of a complex one, which we haven't tested and which can change fast with the wavelength. The mean index doesn't rise from 656 nm to 486, where it is 3.70 and 3.35, so it has no Abbe number.", "Sunlight (AM1.5G) offers 58.4 mA/cm² above the band gap of 0.74 eV, of which a film 500 nm thick on a mirror, with no reflection at its front, absorbs 43.7 by direct transitions. With only the radiative loss of a perfect absorber with that gap, a film's efficiency would be 18.2%. With so indirect a gap a real film also absorbs with a phonon's help, as silicon does, and could be far more efficient.", "The remaining notes are on the crystal's structure and ground state.", "In r²SCAN+rVV10, a gap as narrow as this crystal's is often half the real one, or less."]}, "run_times": {"this_property": ["HSE06 single point with band energies (10 atoms, 72 k-points, bands at 8 k-points): 33 s on 16 vCPUs (Intel Xeon).", "HSE06 single point (10 atoms, 72 k-points): 28 s on 16 vCPUs (Intel Xeon).", "r²SCAN+rVV10 single point with independent-particle optics (10 atoms, 120 k-points, 60-point k-mesh for the optics, 120 bands, k·p interpolation between the k-points): 1.9 min on 4 vCPUs (Intel Xeon).", "r²SCAN+rVV10 single point with independent-particle optics (10 atoms, 120 k-points, 1 k-point for the optics, 46 empty bands): 56 s on 4 vCPUs (Intel Xeon).", "Together these used 28 vCPU-minutes."]}}